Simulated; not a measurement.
{"formula": "Rb2CuVS4", "space_group": "Fddd", "property": "the gap and the moments in a hybrid functional", "method": {"name": "a hybrid functional, starting from the crystal as relaxed in r²SCAN+rVV10", "program": "dft", "settings": {"hybrid": "PBE0"}, "run_in": "PBE0", "as_run": ["The DFT code calculated the crystal as relaxed in r²SCAN+rVV10, with no atom moved, in PBE0, which has 25% exact exchange at every range, with the rest of exchange and correlation from PBE."], "in_general": "Bands and any moments are made self-consistent in the hybrid from the ground state's magnetic order, with atoms held and without spin–orbit coupling. The less a crystal screens, the more exact exchange it needs. In our tests against 125 nonmagnetic solids' measured gaps, HSE06 was mostly nearer where PBE0 gave under 5 eV, which averaged 0.5 too wide. PBE0 was nearer above. Beyond 6.5 eV both fell short. The DFT code gives the levels and the moments, and our own scripts find the band edges among them."}, "notes": ["The DFT code calculated the crystal as relaxed in r²SCAN+rVV10, with no atom moved, in PBE0, which has 25% exact exchange at every range, with the rest of exchange and correlation from PBE."], "values": {"band_gap_by_PBE0_in_eV": 3.05}, "structure": {"origin_choice": 2, "cell": {"a": 5.405, "b": 13.221, "c": 23.186}, "sites": [["Rb", "16g", 0.125, 0.125, 0.4462], ["Cu", "8a", 0.125, 0.125, 0.125], ["V", "8b", 0.125, 0.125, 0.625], ["S", "32h", 0.1073, 0.2801, 0.9286]], "relaxed_in": "r²SCAN+rVV10", "starting_structure": "a measured one from the Crystallography Open Database"}, "notes_on_the_results": {"notes": ["Band gap (PBE0): 3.05 eV, indirect, from a point near k = (0.51, 0, 0.26) to a point near k = (0, 0, 0.5). The least direct gap is 3.32 eV, at a point near k = (0.47, 0, 0). r²SCAN+rVV10's own gap is 1.45 eV, and its least direct gap is 1.74 eV. Here k is in the reciprocal axes of the conventional cell."]}, "run_times": {"this_calculation": ["PBE0 single point with band energies (16 atoms, 40 k-points, bands at 3 k-points): 38 s on 32 vCPUs (AMD EPYC)."]}}